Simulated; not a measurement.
{"formula": "Sr6YRh(BO3)6", "space_group": "R-3", "property": "point defect", "of": {"defect": "O vacancy", "site": ["O", "18f", 0.0071, 0.2631, 0.1873]}, "method": {"name": "DD-RSH-CAM supercell at one k-point, with the atoms held where r²SCAN left them after a search in PBEsol, and corrected for its size", "program": "VASP 6.6.1, with our DFT code for the band gap and the permittivities, and pydefect 0.10.1 for the correction", "known_error": "Seven anion vacancies' levels were 0.2 eV from measured ones on average."}, "notes": ["VASP then ran DD-RSH-CAM on three of the defect's structures and on the perfect cell, with the atoms held. Those are the states that were stable in r²SCAN or might become so, and the hybrid hasn't tested any other charge. The valence-band top is the perfect cell's highest level, moved by r²SCAN's step from its k-point to the true top, and the gap of 7.0 eV is DD-RSH-CAM's by our DFT code. DD-RSH-CAM's share of exact exchange falls from 100% at short range to 30% at long range, which is the inverse of the crystal's electronic permittivity, and is half way between at 0.3 Å. Where a band edge is made of d levels whose shell isn't full, DD-RSH-CAM's gap can be far too wide: by 1 to 3 eV in the monoxides from MnO to NiO (Liu et al., 2020, J. Phys.: Condens. Matter 32, 015502). In our tests it is 0.7 eV too wide in TiO₂, whose shell is empty, and in LiCoO₂, whose cobalt has no moment, it is 6.5 eV where HSE06 gives 4.2.", "The remaining notes are on the crystal's structure and ground state.", "In our tests on compounds of Rh, Ir, Pd, Pt or Au with oxygen or a halogen, the gap in r²SCAN was typically 30 to 50% narrower than HSE06's, which may itself be too wide."], "caution": "Some of these results are doubtful; see the notes after them.", "structure": {"cell": {"a": 12.231, "c": 9.116}, "sites": [["Sr", "18f", 0.0427, 0.4708, 0.3034], ["Y", "3a", 0, 0, 0], ["Rh", "3b", 0, 0, 0.5], ["B", "18f", 0.0562, 0.1928, 0.2408], ["O", "18f", 0.0071, 0.2631, 0.1873], ["O", "18f", 0.0322, 0.8726, 0.1534], ["O", "18f", 0.0419, 0.1631, 0.3895]], "relaxed_in": "r²SCAN", "starting_structure": "a calculated one from the Materials Cloud three-dimensional crystals database, as copied in the data set Massive Atomic Diversity"}, "values": {"host_band_gap_eV": 6.95, "stable_charges": [2, 1, 0], "further_charges_may_be_stable": true, "transition_levels": [{"charges": "+2/+1", "above_valence_band_eV": 3.6, "below_conduction_band_eV": 3.35}, {"charges": "+1/0", "above_valence_band_eV": 6.3, "below_conduction_band_eV": 0.65}]}, "ground_state": {"method": "r²SCAN", "program": "our DFT code", "energy_above_hull_meV_per_atom": 0, "magnetic_order": "none"}, "notes_on_the_results": {"notes": ["Charges from +2 to 0 were calculated, in a supercell of 128 atoms whose images lie 12.2 Å apart. There, at one mean-value k-point, away from Γ, VASP relaxed seven defect structures with PBEsol, and then, with r²SCAN, the best at each charge that the defect held. A relaxation stops, often at its first step in the second functional, once it is predicted to gain under 4 meV more in the first or 8 meV in the second, and that gain is counted. One that runs out of steps may have up to 50 meV left. The size correction (after Kumagai and Oba) uses a static permittivity of 10.1 to 10.3 by axis. Of three sites it is on the one that is lowest at a charge of +2, by 0.28 and 0.87 eV in PBEsol. Its other charges were started only there, and on another site its levels may differ.", "As the Fermi level rises through the gap, the defect's charge seems to go from +2 to +1, then 0. (+2/+1) lies 3.60 eV above the valence-band top and 3.35 eV below the conduction-band bottom. (+1/0) lies 6.30 eV above the valence-band top and 0.65 eV below the conduction-band bottom. No negative state was found to be stable in the gap.", "Counting from the valence-band top, the study from r²SCAN's energies, in HSE06's gap of 4.4 eV, has (+2/+1) at 2.10 eV; (+1/0) at 3.83 eV. That puts (+2/+1) 2.29 eV and (+1/0) 0.56 eV below HSE06's conduction-band bottom.", "At a charge of +2, its nearest B (at first 1.36 Å away) moves about 0.6 Å outwards. At a charge of +1, with one unpaired electron and 86% of the atoms' spin on one Rh, one O atom nearby moves 2.1 Å, into the empty site (so that the vacancy is then on that atom's site), and then has 1 B at 1.34 Å. At a charge of 0, its nearest B (at first 1.36 Å away) moves about 0.1 Å inwards.", "At a charge of +1, DD-RSH-CAM leaves a force of 0.8 eV/Å, net of any in the perfect cell, on an atom, so that state might gain up to some tenths of an eV by relaxing.", "No run was made at a negative charge, since the search stops where PBEsol shows no level of the defect's own for more electrons, so such a state isn't ruled out.", "At a charge of +1 the vacancy has moved from the site that is named to a neighbouring one, which may be of another kind. Only the nearest neighbours are listed, so longer bonds may be left out.", "The study in r²SCAN has these doubts, which the hybrid hasn't tested. A separate search, for the crystal's neutral vacancies, which our DFT code relaxed from a learned potential's guesses, found this defect lower, with a formation energy at the valence-band top of 2.64 eV at a charge of 0, though perhaps on another site. So a stable charge or a level may be missing or wrong here."]}, "run_times": {"this_property": ["Our DFT code, r²SCAN DFPT permittivity and Born charges with their ground state (32 atoms, 54 k-points, further k-points of its own for the field's response): 22 s on 16 vCPUs (AMD EPYC).", "Our DFT code, RPA@r²SCAN dielectric matrix at one q-point with its ground state (32 atoms, 1 k-point, 1,642 empty bands, 150 eV screening cutoff): 37 s on 16 vCPUs (AMD EPYC).", "Our DFT code, DD-RSH-CAM single point (32 atoms, 3×3×3 k-mesh): 84 s on 16 vCPUs (AMD EPYC).", "Our DFT code, DD-RSH-CAM's screened stand-in single point with band energies (32 atoms, 3×3×3 k-mesh, bands at 2 k-points): 2.4 min on 16 vCPUs (AMD EPYC).", "Our DFT code, r²SCAN single point (32 atoms, 3×3×3 k-mesh): 12 s on 4 vCPUs (AMD EPYC).", "Our DFT code, HSE06 single point with band energies (32 atoms, 3×3×3 k-mesh, bands at 2 k-points): 1.7 min on 16 vCPUs (AMD EPYC).", "Our DFT code, r²SCAN single point with band energies (32 atoms, 4×4×4 k-mesh, bands at 4 k-points): 8 s on 16 vCPUs (AMD EPYC).", "Our DFT code, r²SCAN DFPT Γ-point phonons, permittivity and Born charges with their ground state (32 atoms, 54 k-points, further k-points of its own for the field's response): 95 s on 16 vCPUs (AMD EPYC).", "pydefect, finite-size charge corrections, 11 runs: 2 to 3 s each on 4 vCPUs, summing to 27 s.", "Its runs, timed or not, include those on the perfect crystal, and the semilocal search for the defect's structures."]}}